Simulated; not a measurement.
{"formula": "Ba4AgTa3O12", "space_group": "Im-3m", "property": "Bader charges", "method": {"name": "r²SCAN, with Bader's analysis of the density", "program": "our DFT code", "known_error": "In our tests on over 100 crystals, our DFT code's and VASP's mean charges of an element differed by 0.01 e in the median, and by about 0.3 e at most, in perchlorates, where our DFT code's match a calculation with all the electrons."}, "notes": ["Sites are numbered by element in the order of the structure's list, and are given only where an element's atoms differ by 0.05 e or more.", "A Bader charge is not an oxidation state: in a salt it's usually smaller, and in an alloy it also counts how the atoms share the space.", "Our own script averages the atoms' charges, and gives any maximum of the density on a bond between two like atoms of a non-metal or metalloid to those atoms.", "The values leave out spin–orbit coupling.", "The remaining notes are on the crystal's structure and ground state.", "r²SCAN puts Cu's and Ag's filled d levels too high, so such a compound's gap is typically 0.8 to 1.5 eV too narrow, and can close.", "With spin–orbit coupling a gap in r²SCAN is usually too narrow, so it needn't be nearer the real one than the gap without."], "structure": {"cell": {"a": 8.354}, "sites": [["Ag", "2a", 0, 0, 0], ["Ba", "8c", 0.25, 0.25, 0.25], ["Ta", "6b", 0, 0.5, 0.5], ["O", "12d", 0.25, 0, 0.5], ["O", "12e", 0.275, 0, 0]], "relaxed_in": "r²SCAN", "starting_structure": "a calculated one from the Alexandria database"}, "values": {"mean_charges_e": {"Ag": 0.7, "Ba": 1.61, "Ta": 2.93, "O": -1.33}, "charges_of_unlike_sites_e": {"O1": -1.37, "O2": -1.29}, "mean_basin_volumes_Å3": {"Ag": 15.1, "Ba": 22.4, "Ta": 9.2, "O": 13.3}}, "ground_state": {"method": "r²SCAN", "program": "our DFT code", "energy_above_hull_meV_per_atom": 82, "magnetic_order": "none"}, "run_times": {"this_property": ["Our DFT code, r²SCAN single point with Bader charges (20 atoms, 5×5×5 k-mesh): 22 s on 4 vCPUs (AMD EPYC)."]}}